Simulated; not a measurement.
{"formula": "C4H14MgN2O10P2", "space_group": "P2_1", "property": "refractive index and optical absorption", "method": {"name": "r²SCAN+rVV10 by independent particles, moved to HSE06's gap, without excitons, local fields, phonons or spin–orbit coupling", "program": "dft", "known_error": "In our tests on 54 crystals with direct gaps over 1.2 eV, it missed the refractive index measured below the gap by 3% on average, while Abbe numbers were about a quarter too high, and absorption near the edge was often only half the measured."}, "notes": ["Local fields would lower the index and the absorption most for light polarised perpendicular to its layers. In our tests on four layered semiconductors, that index less the one within the layers was 0.2 to 0.6 too high, so a large birefringence may be half the real one, and a small one many times too small or of the wrong sign.", "Coordinates of k are in the reciprocal axes of the conventional cell.", "The remaining notes are on the crystal's structure and ground state.", "The gap in r²SCAN+rVV10 is typically 20 to 30% too narrow, by our tests."], "structure": {"cell": {"a": 7.194, "b": 9.052, "c": 8.664, "beta": 94.61}, "sites": [["N", "2a", 0.0123, 0, 0.322], ["N", "2a", 0.4764, 0.8274, 0.2727], ["H", "2a", 0.0597, 0.4339, 0.7606], ["H", "2a", 0.0412, 0.102, 0.2745], ["H", "2a", 0.0731, 0.5132, 0.59], ["H", "2a", 0.1115, 0.151, 0.6082], ["H", "2a", 0.1541, 0.8182, 0.424], ["H", "2a", 0.1898, 0.7946, 0.8781], ["H", "2a", 0.219, 0.8448, 0.1445], ["H", "2a", 0.2638, 0.9906, 0.4647], ["H", "2a", 0.3038, 0.061, 0.8844], ["H", "2a", 0.3335, 0.0142, 0.1869], ["H", "2a", 0.3808, 0.6736, 0.611], ["H", "2a", 0.4495, 0.719, 0.3013], ["H", "2a", 0.438, 0.3808, 0.6435], ["H", "2a", 0.4581, 0.3224, 0.8287], ["Mg", "2a", 0.2461, 0.4215, 0.0491], ["C", "2a", 0.1893, 0.9245, 0.3749], ["C", "2a", 0.2129, 0.3278, 0.3639], ["C", "2a", 0.2994, 0.9071, 0.2345], ["C", "2a", 0.3149, 0.4785, 0.3722], ["P", "2a", 0.1225, 0.118, 0.8589], ["P", "2a", 0.361, 0.7259, 0.8582], ["O", "2a", 0.0035, 0.5368, 0.0415], ["O", "2a", 0.0609, 0.0809, 0.6825], ["O", "2a", 0.1359, 0.2843, 0.8772], ["O", "2a", 0.1635, 0.2795, 0.2308], ["O", "2a", 0.1872, 0.2685, 0.4907], ["O", "2a", 0.3398, 0.5625, 0.8845], ["O", "2a", 0.3541, 0.5306, 0.5053], ["O", "2a", 0.3493, 0.5378, 0.2471], ["O", "2a", 0.3951, 0.7591, 0.6828], ["O", "2a", 0.4893, 0.3051, 0.0424]], "relaxed_in": "r²SCAN+rVV10", "starting_structure": "a measured one from the Crystallography Open Database"}, "values": {"refractive_index_at_long_wavelengths": 1.59, "electronic_permittivity": 2.53, "refractive_index_at_589_nm": 1.6, "refractive_index_at_589_nm_by_polarisation": {"along a": 1.55, "along b": 1.6, "along c": 1.66}, "birefringence_at_long_wavelengths": 0.098, "birefringence_at_589_nm": 0.104, "abbe_number": 67, "onset_of_direct_absorption_at_1_per_μm_eV": 5.78, "onset_above_band_gap_eV": 0.07, "onset_of_direct_absorption_at_10_per_μm_eV": 6.54, "direct_absorption_at_589_nm_per_μm": 0, "efficiency_of_an_ideal_solar_cell_0.5_μm_thick_by_direct_absorption_percent": 0.0}, "ground_state": {"method": "r²SCAN+rVV10", "program": "dft", "energy_above_hull_meV_per_atom": 142, "magnetic_order": "none"}, "notes_on_the_results": {"notes": ["Every transition is moved up by 1.33 eV, which makes the least direct gap 5.71 eV, as in HSE06. That is also its band gap.", "The transition across r²SCAN+rVV10's least direct gap, at the zone-boundary point k = (0, 0, 0.5), is forbidden or nearly so: its Kane energy 2|p|²/m is under 0.01 eV. The first transition at that point whose mean Kane energy is 1 eV or more lies 1.31 eV higher.", "The polarisations' onsets lie close together: their spread, from where one reaches 1 per μm to where all do, is 0.02 eV.", "Up to 13 eV, the mean ε₂, smoothed by 0.1 eV, has peaks of 0.94 at 6.7 eV, 0.73 at 7.1 eV, 2.5 at 9.7 eV and 2.6 at 10.3 eV.", "The onsets share the error of HSE06's gap. In our tests on crystals other than halides to which it gave 4 to 6 eV, HSE06 missed 14 measured band gaps by 0.4 eV on average, nearly always too narrow, and 28 edges of absorption by as much, either way."]}, "run_times": {"this_property": ["HSE06 single point with band energies (66 atoms, 12 k-points, bands at 6 k-points): 42 s on 16 vCPUs (AMD EPYC).", "r²SCAN+rVV10 single point with independent-particle optics (66 atoms, 36 k-points, 266 bands, k·p interpolation between the k-points): 71 s on 16 vCPUs (AMD EPYC).", "r²SCAN+rVV10 single point with independent-particle optics (66 atoms, 36 k-points, 1 k-point for the optics, 95 empty bands): 50 s on 16 vCPUs (AMD EPYC).", "Together these used 43 vCPU-minutes."]}}